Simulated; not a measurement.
{"formula": "LaYZn2Ga2", "space_group": "P3m1", "property": "relaxed structure and formation energy", "method": {"name": "r²SCAN", "program": "dft", "known_error": "On alloys and other crystals with few anions or none in our tests, it missed measured formation enthalpies by 0.05 eV per atom and volumes by 1.5% on average. Its competing phases and elements may have used one too. Put on one zero, their energies agreed within 0.13 meV per atom in nine of ten, but about one magnetic run in fifty ended in another state."}, "notes": ["The hull is built from a list of measured and predicted phases of these elements, in the same method. Most of those were relaxed by a learned potential and then loosely by DFT, which in a few left the potential's cell as it was.", "In our tests the cohesive energies of 22 transition metals missed by 0.4 eV per atom on average, and a compound carries its elements' errors in proportion.", "The states at the Fermi level are averaged over about 0.1 eV.", "A label such as Zn1 counts that element's sites, in the structure's order.", "Our list of phases has no other structure of this formula, so none was compared."], "structure": {"cell": {"a": 4.44, "c": 7.58}, "sites": [["La", "1a", 0, 0, 0], ["Y", "1a", 0, 0, 0.4978], ["Zn", "1b", "1/3", "2/3", 0.3015], ["Zn", "1c", "2/3", "1/3", 0.75], ["Ga", "1b", "1/3", "2/3", 0.7019], ["Ga", "1c", "2/3", "1/3", 0.2377]], "relaxed_in": "r²SCAN", "before_relaxation": {"source": "a calculated one from the Open Quantum Materials Database", "space_group": "P3m1", "cell": {"a": 4.478, "c": 7.513}, "sites": [["La", "1a", 0, 0, 0], ["Y", "1a", 0, 0, 0.4985], ["Zn", "1b", "1/3", "2/3", 0.2994], ["Zn", "1c", "2/3", "1/3", 0.7558], ["Ga", "1b", "1/3", "2/3", 0.7039], ["Ga", "1c", "2/3", "1/3", 0.2352]]}}, "values": {"formation_energy_eV_per_atom": -0.655, "energy_above_hull_meV_per_atom": 0, "cohesive_energy_eV_per_atom": 3.43, "band_gap_eV": 0.0, "states_at_fermi_level_per_eV_per_atom": 0.15, "unenhanced_sommerfeld_coefficient_mJ_per_K2_per_mol_of_atoms": 0.35, "density_g_per_cm3": 6.39, "volume_Å3_per_atom": 21.56, "magnetic_order": "none", "dimensions_of_bonding": 3, "is_polar": true, "nearest_neighbours_Å": {"Zn–Ga": 2.59, "Y–Zn": 2.96, "La–Ga": 3.13}, "neighbours": {"La": "6 Ga (3 at 3.13 and 3 at 3.42 Å), 6 Zn (3 at 3.19 and 3 at 3.43 Å) and 2 Y at 3.77 and 3.81 Å", "Y": "6 Zn (3 at 2.96 and 3 at 3.20 Å), 6 Ga (3 at 2.99 and 3 at 3.23 Å) and 2 La at 3.77 and 3.81 Å", "Zn1": "4 Ga (3 at 2.61 and 1 at 3.03 Å), 3 Y at 2.96 Å and 3 La at 3.43 Å", "Zn2": "3 Ga at 2.59 Å, 3 La at 3.19 Å and 3 Y at 3.20 Å", "Ga1": "4 Zn (3 at 2.59 and 1 at 3.03 Å), 3 Y at 2.99 Å and 3 La at 3.42 Å", "Ga2": "3 Zn at 2.61 Å, 3 La at 3.13 Å and 3 Y at 3.23 Å"}, "lowest_mixture_of_other_formulas": [{"formula": "LaZnGa", "space_group": "P6_3mc", "share_of_atoms": 0.5, "formation_energy_eV_per_atom": -0.627, "structure_is_by_analogy": true}, {"formula": "YZnGa", "space_group": "P6_3mc", "share_of_atoms": 0.5, "formation_energy_eV_per_atom": -0.677, "structure_is_by_analogy": true}], "energy_above_that_mixture_meV_per_atom": -3}, "notes_on_the_results": {"notes": ["DFT reaches this structure both by itself and after a learned potential has taken the relaxation's first steps. No distortion of lower symmetry was looked for, except any that an order of spins or orbitals brings, so the crystal may be unstable against one.", "The formation energy is relative to double hcp La, hcp Y (ferromagnetic in r²SCAN, unlike the real metal; the moments lower it by about 40 meV per atom), hcp Zn and α-Ga.", "No lower state came from starting with parallel or opposed spins.", "Its electrons could fill whole bands, but these overlap the next by at least 0.82 eV."]}, "run_times": {"relaxation_and_ground_state": ["The learned potential PET-MAD, first guess at the structure, which DFT may not use (6 atoms): 18 s on 4 vCPUs (AMD EPYC).", "r²SCAN single point, 8 runs: from 11 s (6 atoms, 288 k-points, light settings) to 30 s (12 atoms, 144 k-points, spin-polarised, light settings) on 4 vCPUs (AMD EPYC), summing to 2.5 min.", "r²SCAN single point, 2 runs (12 atoms, 144 k-points, spin-polarised, light settings): 17 to 25 s each on 16 vCPUs (AMD EPYC).", "r²SCAN relaxation, 2 runs (6 atoms): 17 s (144 k-points, 6 steps) and 30 s (375 k-points, 7 steps) on 4 vCPUs (AMD EPYC).", "r²SCAN single point with band energies (6 atoms, 450 k-points, bands at 202 k-points): 27 s on 4 vCPUs (AMD EPYC).", "Together these used 27 vCPU-minutes."]}}